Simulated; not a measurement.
{"material": "amorphous Si₈₁Al₁₂B₇ oxide", "nominal_atomic_percent": {"Al": 4.13, "B": 2.41, "O": 65.58, "Si": 27.88}, "how_its_cells_were_made": "The learned potential PET-MAD-S 1.6 cooled 6 melts of about 99 atoms (starting temperature 4300 to 4500 K) at 120 K/ps, with its pressure corrected to DFT's, to 45% of their starting temperature, and then to 300 K in a few ps. VASP, in r²SCAN+rVV10 without spin, then relaxed each glass's atoms and volume at 0 K. Springs kept the hot anions from pairing. So fast a quench leaves more disorder than a real glass has, and the composition may really crystallise or unmix.", "cell": "Number 5 of 6. One cell's values scatter about the glass's.", "atoms_in_the_cell": {"Al": 3, "B": 3, "O": 65, "Si": 28}, "structure": {"method": "A learned potential's quench, last relaxed in r²SCAN+rVV10 by our DFT code.", "cubic_cell_side_angstrom": 11.056, "positions_angstrom": {"Al": [[6.55, 10.91, 8.28], [4.76, 1.42, 1.73], [7.42, 2.73, 1.44]], "B": [[4.21, 9.38, 7.44], [8.88, 4.31, 3.14], [3.39, 0.56, 7.16]], "O": [[5.73, 11.01, 1.08], [3.13, 5.73, 2.95], [7.8, 10.59, 10.23], [0.59, 1.33, 8.47], [9.59, 3.63, 4.1], [8.52, 8.12, 9.78], [10.38, 3.75, 9.16], [10.25, 1.45, 5.4], [3.31, 3.54, 4.44], [5.02, 9.34, 2.97], [1.71, 5.7, 0.67], [4.67, 3.31, 9.44], [1.25, 0.68, 3.93], [5.28, 9.75, 8.15], [6.47, 5.83, 1.53], [7.21, 2.25, 10.84], [8.19, 2.94, 6.21], [5.86, 8.31, 0.67], [9.9, 0.06, 3.17], [6.46, 6.49, 9.96], [8.65, 3.79, 1.93], [8.75, 8.4, 5.57], [6.45, 1.4, 7.5], [10.2, 8.39, 3.3], [1.63, 10.67, 10.24], [1.98, 6.53, 7.22], [5.87, 2.6, 2.15], [8.24, 7.58, 1.78], [3.56, 0.68, 2.68], [4.07, 8.09, 7.03], [3.87, 5.97, 5.49], [6.57, 7.4, 3.7], [1.63, 3.08, 10.24], [7.97, 1.49, 4.05], [3.57, 1.13, 8.41], [6.27, 4.06, 7.54], [5.6, 2.69, 5.43], [7.49, 9.98, 3.32], [10.64, 1.39, 10.59], [10.89, 9.94, 5.3], [4.32, 5.77, 8.19], [1.49, 10.24, 1.78], [5.73, 0.66, 9.8], [1.48, 8.21, 10.96], [4.21, 6.24, 0.48], [8.36, 5.54, 3.49], [1.4, 5.23, 5.0], [8.72, 5.73, 8.83], [10.25, 10.08, 9.35], [0.1, 7.39, 5.55], [3.23, 10.27, 7.05], [7.22, 7.5, 7.54], [3.39, 1.28, 6.0], [7.86, 10.06, 7.48], [9.66, 9.42, 0.76], [10.76, 5.37, 7.17], [3.71, 3.6, 7.03], [3.63, 9.55, 0.57], [1.55, 1.83, 1.53], [3.76, 1.64, 0.07], [0.13, 6.24, 9.69], [6.28, 9.16, 5.52], [7.98, 0.85, 1.52], [3.29, 3.81, 1.2], [10.62, 6.98, 1.13]], "Si": [[10.22, 8.52, 4.93], [2.93, 5.12, 4.46], [0.24, 2.52, 9.58], [9.06, 9.53, 10.3], [7.69, 6.96, 9.0], [8.31, 0.28, 3.02], [10.86, 0.27, 4.48], [9.02, 2.39, 4.95], [2.03, 9.64, 0.37], [3.13, 5.41, 1.36], [5.76, 6.71, 0.35], [4.49, 1.7, 9.58], [10.27, 5.31, 8.71], [7.42, 6.53, 2.65], [6.67, 2.73, 6.68], [9.73, 8.14, 1.79], [4.0, 2.75, 5.68], [7.52, 8.79, 6.57], [6.98, 0.67, 0.03], [4.76, 4.22, 8.09], [2.45, 2.65, 0.48], [6.33, 8.99, 3.91], [0.72, 6.78, 0.03], [0.78, 6.11, 6.23], [3.58, 6.59, 6.98], [1.97, 0.58, 2.51], [5.03, 9.51, 1.35], [0.25, 0.2, 9.63]]}}, "density": {"method": "The volume that VASP's r²SCAN+rVV10 gave after the learned potential's quench.", "known_error": "It was 4% from the measured density (root mean square) in 45 oxide glasses and dense films.", "g_per_cm3": 2.38}, "thermal_conductivity": {"method": "Calculated by the harmonic theory of Allen and Feldman, in r²SCAN+rVV10 without spin, by our plane-wave PAW DFT code. That relaxed the cell's atoms again at its volume, to 0.003 eV/Å, and found its force constants by perturbation theory, at 500 eV and Γ. They were interpolated to 4×4×4 wavevectors, with the long-ranged forces of the Born charges. A mode's diffusivity sums its couplings to the others by the heat flux, and we gave that sum's delta function a Gaussian's standard deviation of 1.6 meV, which is four spacings of the lower half of the modes. The modes have Bose–Einstein statistics, and the structure is frozen at every temperature. Anharmonicity, the long free paths of sound waves, any electrons' heat and a film's interfaces are left out.", "known_error": "It usually reads low, and it failed its check on films. For about 55 bulk oxide glasses at room temperature, it gave a median 0.8 of the measured value, and 0.65 to 1.1 for eight in ten. About a quarter of those were measured as diffusivities, which we multiplied by our own heat capacities. For 19 oxide and nitride films the median was 0.8 too, but that range was 0.5 to 1.6, and it predicted the changes between one laboratory's films no better than assuming none. In–Zn and In–Ga–Zn oxides read 0.45 to 0.75, and no oxide of Hf or Zr could be checked. Other temperatures are nearly unchecked, and the cold values can be much lower still, as Si₃N₄'s was at 100 K.", "at_300_k_w_per_m_k": 0.912, "along_x_y_and_z_at_300_k_w_per_m_k": [0.863, 1.04, 0.828], "by_temperature_w_per_m_k": {"100 K": 0.437, "150 K": 0.618, "200 K": 0.747, "250 K": 0.841, "300 K": 0.912, "400 K": 1.01, "500 K": 1.07, "600 K": 1.11}}, "dielectric_response": {"method": "Perturbation theory in r²SCAN+rVV10 by our DFT code, on a shifted 2×2×2 mesh, with the ions' part from the harmonic modes at Γ. One soft mode can dominate that part in a cell.", "known_error": "These weren't themselves checked against measurements. In 356 oxide cells both constants were a median 2% above those of a method in VASP, whose static constant erred by about 25% against measured oxides. That one was 1.6 to 1.8 times too high for five of nine films with much La or Zr, and only 0.4 to 0.6 of the four highest measured constants, those of Nb₂O₅, SrTa₂O₆, LaLuO₃ and a bismuth borate.", "electronic_dielectric_constant": 2.26, "static_dielectric_constant": 4.42, "mean_born_charges_e": {"Al": 2.57, "B": 2.23, "O": -1.61, "Si": 3.21}}, "run_times": ["r²SCAN+rVV10 relaxation, perturbation theory with a field and Allen–Feldman sums in our DFT code (99 atoms): 368 s on 16 vCPUs (AMD EPYC)."]}